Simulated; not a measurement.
{"formula": "Sc2Mg3Co2", "space_group": "Cmmm", "property": "magnetic ground state among collinear orders", "method": {"name": "r²SCAN", "program": "dft", "known_error": "On metals of V to Ni other than oxides and halides in our tests, it told rightly whether a magnet has a net moment or is an antiferromagnet in 82 of 96, made strong magnets' net moments 14% too large on average, and gave moments to 13 of 22 that have no magnetic order. Its competing phases and elements may have used any of our builds. Put on one zero, their energies agreed within 0.13 meV per atom in nine of ten, but about one magnetic run in fifty ended in another state."}, "notes": ["The moments are spins alone, and a site's is that within a sphere whose radius is about 0.4 of its atom's shortest bond.", "r²SCAN puts the magnetic metals Cr, Fe and Co too low in energy beside many of their compounds, so one that has been made can seem unstable, most of all where that element is among its competing phases.", "Plain r²SCAN's moments in the antiferromagnetic metals that we tested were about right where the measured ones are large, but 1 to 2 μB too high where those are about 2 μB or less. Plain r²SCAN also gives moments, small or large, to many metals that have no magnetic order."], "caution": "Some of these results are doubtful; see the notes after them.", "values": {"magnetic_order": "antiferromagnetic", "kind_of_order_is_decided_in_this_method": false, "net_moment_μB_per_formula_unit": 0.0, "site_moments_μB": {"Sc": [0.2, -0.2], "Co": [1.3, -1.3]}, "list_of_orders": [{"order": "the ground state's order (spins opposed in none of the Co–Co pairs at 2.35 Å, none at 3.45 Å and all at 9.37 Å)", "energy_meV_per_magnetic_atom": -3.7}, {"order": "parallel spins", "energy_meV_per_magnetic_atom": 0}, {"order": "spins opposed in none of the Co–Co pairs at 2.35 Å, half at 3.45 Å and half at 9.37 Å", "energy_meV_per_magnetic_atom": 33}, {"order": "spins opposed in none of the Co–Co pairs at 2.35 Å, all at 3.45 Å and all at 9.37 Å", "energy_meV_per_magnetic_atom": 64}, {"order": "spins opposed in all of the Co–Co pairs at 2.35 Å, none at 3.45 Å and all at 9.37 Å", "energy_meV_per_magnetic_atom": 97}]}, "structure": {"cell": {"a": 3.662, "b": 21.476, "c": 3.447}, "sites": [["Sc", "4i", 0, 0.179, 0], ["Mg", "2a", 0, 0, 0], ["Mg", "4j", 0, 0.415, 0.5], ["Co", "4j", 0, 0.2841, 0.5]], "relaxed_in": "r²SCAN", "starting_structure": "a guess, made by putting other elements into a structure that a learned potential had relaxed, and scaling its cell"}, "ground_state": {"method": "r²SCAN", "program": "dft", "energy_above_hull_meV_per_atom": 52}, "notes_on_the_results": {"notes": ["By their coarse meshes of k-points, the list's energies can be several meV off.", "The magnetic order is undecided, since the lowest states are too close to rank with confidence. One of them has a net moment of 1.6 μB per formula unit, and the values are for another. Spins are parallel out to 8.94 Å, and opposed in 1/3 of the Co–Co pairs at 9.27 Å and in 1/3 at 9.89 Å. The spins form (010) layers 1.5 to 9.3 Å apart, two up and two down.", "This is the lowest state found from 14 collinear starts. The list's distances and energies, per Co, are from rougher runs with fewer k-points, on the structure relaxed from parallel spins. With the two compared states relaxed and with the full k-points, this state lies 3.7 meV per Co below parallel spins. The list leaves out further states, from +79 up."]}}